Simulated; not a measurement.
{"formula": "NaAgPb2Br6", "space_group": "R3", "property": "refractive index and optical absorption", "method": {"name": "r²SCAN+rVV10 by independent particles, moved to HSE06's gap, without excitons, local fields, phonons or spin–orbit coupling", "program": "dft", "known_error": "In our tests on 54 crystals with direct gaps over 1.2 eV, it missed the refractive index measured below the gap by 3% on average, while Abbe numbers were about a quarter too high, and absorption near the edge was often only half the measured."}, "notes": ["If p, d or f levels of Pb form a band edge, spin–orbit coupling mixes them, which can brighten a weak or forbidden transition, though not one that parity forbids.", "The onsets share the error of HSE06's gap. In our tests on 56 compounds of Tl, Pb or Bi, HSE06 without spin–orbit coupling missed the measured gap by 0.5 eV on average, and was usually too wide.", "If this is a halide perovskite, its gap with the coupling is far too narrow: in our tests by 0.5 eV with germanium, and in static cubic cells by 1.1 to 2.1 with tin and 1.5 with lead.", "Coordinates of k are in the reciprocal axes of the conventional cell.", "The remaining notes are on the crystal's structure and ground state.", "r²SCAN+rVV10 puts Cu's and Ag's filled d levels too high, so such a compound's gap is typically 1 to 2 eV too narrow, and can close.", "With spin–orbit coupling a gap in r²SCAN+rVV10 is usually too narrow, so it needn't be nearer the real one than the gap without."], "caution": "Some of these results are doubtful; see the notes after them.", "structure": {"cell": {"a": 7.444, "c": 19.88}, "sites": [["Na", "3a", 0, 0, 0], ["Ag", "3a", 0, 0, 0.499], ["Pb", "3a", 0, 0, 0.1947], ["Pb", "3a", 0, 0, 0.6941], ["Br", "9b", 0.0118, 0.3725, 0.7619], ["Br", "9b", 0.024, 0.7086, 0.5937]], "relaxed_in": "r²SCAN+rVV10", "starting_structure": "a calculated one from the Alexandria database"}, "values": {"refractive_index_at_long_wavelengths": 2.09, "electronic_permittivity": 4.36, "refractive_index_at_589_nm": 2.18, "refractive_index_at_589_nm_by_polarisation": {"across c": 2.19, "along c": 2.16}, "birefringence_at_long_wavelengths": 0.029, "birefringence_at_589_nm": 0.035, "abbe_number": 16, "onset_of_direct_absorption_at_1_per_μm_eV": 3.93, "onset_above_band_gap_eV": 0.16, "onset_of_direct_absorption_at_10_per_μm_eV": 4.04, "direct_absorption_at_589_nm_per_μm": 0, "efficiency_of_an_ideal_solar_cell_0.5_μm_thick_by_direct_absorption_percent": 0.1}, "ground_state": {"method": "r²SCAN+rVV10", "program": "dft", "energy_above_hull_meV_per_atom": 36, "magnetic_order": "none"}, "notes_on_the_results": {"notes": ["Every transition is moved up by 0.61 eV, which makes the least direct gap 3.93 eV, as in HSE06. The band gap in HSE06 is 3.77 eV, and without phonons nothing is absorbed between the two.", "The transition across r²SCAN+rVV10's least direct gap, at a point near k = (0.05, 0.29, 0.33), is weak: its Kane energy 2|p|²/m is 0.39 eV, as a mean over polarisations (0.58 across c and 0.01 along c). The first transition at that point whose mean Kane energy is 1 eV or more lies 0.39 eV higher.", "The polarisations' onsets lie close together: their spread, from where one reaches 1 per μm to where all do, is 0.02 eV.", "Up to 11 eV, the mean ε₂, smoothed by 0.1 eV, has a peak of 7.1 at 5.7 eV.", "Spin–orbit coupling, which is left out, narrows the least direct gap by 1.09 eV, and may move the onsets by as much. A solar cell's efficiency could be far from this one."]}, "run_times": {"this_property": ["HSE06 single point with band energies (10 atoms, 16 k-points, bands at 4 k-points): 13 s on 16 vCPUs (AMD EPYC).", "r²SCAN+rVV10 single point with independent-particle optics (10 atoms, 4×4×4 k-mesh, 105 bands, k·p interpolation between the k-points): 63 s on 4 vCPUs (Intel Xeon).", "r²SCAN+rVV10 single point with independent-particle optics (10 atoms, 4×4×4 k-mesh, 1 k-point for the optics, 24 empty bands): 66 s on 4 vCPUs (Intel Xeon).", "Together these used 12 vCPU-minutes."]}}